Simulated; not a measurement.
{"formula": "VO(PO4)", "space_group": "Cc", "property": "band gap", "method": {"name": "HSE06, without phonons or spin–orbit coupling, but for the values that name the coupling", "program": "dft", "known_error": "In our tests on 25 oxides of early transition metals to which it gave 2 to 4 eV, HSE06 missed the measured gap, mostly an edge of absorption, by 0.4 eV on average, and was usually too wide."}, "notes": ["Coordinates of k are in the reciprocal axes of the conventional cell.", "The remaining notes are on the crystal's structure and ground state.", "A crystal with this formula and space group has been made, but this one began from another, predicted structure, and needn't have the same arrangement of atoms."], "caution": "The crystal's structure or ground state is in some doubt; see the notes after the results.", "values": {"band_gap_eV": 3.31, "gap_type": "indirect", "valence_top_at": "zone-boundary point k = (0.5, 0.5, −0.5)", "conduction_bottom_at": "Γ", "least_direct_gap_eV": 3.34, "least_direct_gap_at": "Γ", "band_gap_with_spin_orbit_eV": 3.31}, "structure": {"cell": {"a": 7.241, "b": 6.946, "c": 7.253, "beta": 116.18}, "sites": [["V", "4a", 0, 0.2307, 0], ["P", "4a", 0.2083, 0.3754, 0.7094], ["O", "4a", 0.0482, 0.4935, 0.0433], ["O", "4a", 0.0989, 0.2445, 0.7982], ["O", "4a", 0.1932, 0.1547, 0.1931], ["O", "4a", 0.3059, 0.2462, 0.6057], ["O", "4a", 0.3739, 0.5044, 0.3789]], "relaxed_in": "r²SCAN", "starting_structure": "a calculated one from the Materials Project"}, "ground_state": {"method": "r²SCAN", "program": "dft", "energy_above_hull_meV_per_atom": 0, "band_gap_eV": 2.03, "magnetic_order": "none"}, "notes_on_the_results": {"notes": ["Spin–orbit coupling doesn't change the gap in r²SCAN on this structure, and so is taken not to change HSE06's.", "The remaining notes are on the crystal's structure and ground state.", "The crystal's relaxation moved far from the starting structure."]}, "run_times": {"this_property": ["HSE06 single point with band energies (14 atoms, 75 k-points, bands at 5 k-points): 40 s on 16 vCPUs (Intel Xeon).", "r²SCAN+SOC single point with band energies (14 atoms, 75 k-points, with a search for the band edges over many further k-points): 15 s on 16 vCPUs (AMD EPYC).", "Together these used 15 vCPU-minutes.", "Of these, the runs added for a study of the band edges with spin–orbit coupling (methods run: r²SCAN+SOC) used 4.0 vCPU-minutes.", "A calculation may also rest on runs that weren't added for it."]}}